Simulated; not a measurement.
{"formula": "Cu2GaAlSe4", "space_group": "I-4", "property": "Pockels effect", "method": {"name": "r²SCAN perturbation theory for χ⁽²⁾, the Raman tensors, the Born charges and the vibrations at Γ, in a clamped cell at 0 K and at low optical frequency", "program": "The DFT code, with our own scripts for combining those by Veithen, Gonze and Ghosez's formula", "known_error": "In our tests on three crystals whose gaps in r²SCAN are under 1.5 eV, CdSe's r was 0.9 times the measured one, GaAs's 1.4 times, and CuCl's had the wrong sign."}, "notes": ["r is in Voigt's notation, with x, y and z along a, b and c. Symmetry gives the entries that aren't listed, and all change sign in the inverted crystal.", "Each largest value is over all polarisations of the light and directions of the field. The field's sense, which isn't given, is the one that makes r positive, and its parts' signs follow that.", "A field E changes the refractive index n by −n³rE/2.", "The remaining notes are on the crystal's structure and ground state.", "r²SCAN puts Cu's and Ag's filled d levels too high, so such a compound's gap is typically 0.6 to 1.1 eV too narrow, and can close."], "caution": "Some of these results are doubtful; see the notes after them.", "structure": {"cell": {"a": 5.603, "c": 11.067}, "sites": [["Cu", "2a", 0, 0, 0], ["Cu", "2c", 0, 0.5, 0.25], ["Ga", "2b", 0, 0, 0.5], ["Al", "2d", 0, 0.5, 0.75], ["Se", "8g", 0.2483, 0.2494, 0.8741]], "relaxed_in": "r²SCAN", "starting_structure": "a calculated one from the Materials Project"}, "values": {"largest_r_pm_per_V": 2.58, "largest_n3r_pm_per_V": 59.7, "largest_n3r_over_the_permittivity_along_the_field_pm_per_V": 5.84, "of_the_largest_r": {"light_polarised": "at θ = 54° from z and φ = 41° from x", "field": "at θ = 57° from z and φ = 42° from x", "electrons_part_pm_per_V": 1.9, "ions_part_pm_per_V": 0.68, "clamped_permittivity_along_the_field": 10.2, "vibrations_that_give_most": [{"frequency_cm-1": 190, "part_pm_per_V": 0.28, "kinetic_energy": "63% on Se and 36% on Cu"}, {"frequency_cm-1": 157, "part_pm_per_V": 0.26, "kinetic_energy": "60% on Cu and 29% on Se"}, {"frequency_cm-1": 192, "part_pm_per_V": 0.2, "kinetic_energy": "65% on Se and 33% on Cu"}]}, "r_pm_per_V": {"r41": 2.25, "r63": 2.16, "r13": 0.28, "r51": 0.26}, "electrons_parts_pm_per_V": {"r41": 1.62, "r63": 1.62, "r13": 0.36, "r51": 0.36}, "ions_parts_pm_per_V": {"r41": 0.63, "r63": 0.54, "r13": -0.08, "r51": -0.09}, "refractive_indices_for_light_polarised": {"across c": 2.848, "along c": 2.848}}, "ground_state": {"method": "r²SCAN", "program": "dft", "energy_above_hull_meV_per_atom": 1, "magnetic_order": "none"}, "notes_on_the_results": {"notes": ["The electrons' response keeps r²SCAN's own gap, which is about 1.0 eV on its k-mesh, though a mesh can miss the band edges. The cell is clamped, as above its acoustic resonances, so the part that a piezoelectric strain adds is left out.", "The product n³r is largest for about the same light and field as r.", "The ratio of n³r to the clamped permittivity along the field is largest for about the same light and field as r.", "The k-points, the basis and the real-space grids leave an error of up to about 6% of the largest entry of χ⁽²⁾ or of the Raman tensors. That is the program's own bound, whose part from the k-points was 2 to 25 times the true error in our tests. Where copper's 3d shell is filled, it lies too high in r²SCAN, which tends to make the gap far too narrow, so the electrons' response may be several times too large."]}, "run_times": {"this_property": ["r²SCAN DFPT Raman tensors and χ⁽²⁾ with their ground state (8 atoms, 4×4×4 k-mesh, 640-point k-mesh for the field's response in a reduced basis): 55 min on 16 vCPUs (AMD EPYC).", "r²SCAN DFPT Γ-point phonons, permittivity and Born charges with their ground state (8 atoms, 128 k-points, 1,008-point k-mesh for the field's response in a reduced basis): 8.7 min on 16 vCPUs (AMD EPYC).", "Together these used 17 vCPU-hours."]}}